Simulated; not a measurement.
{"formula": "Ba5P2O2", "space_group": "Fmmm", "property": "lattice thermal conductivity", "of": {"temperature_K": 300}, "method": {"name": "the phonons' Boltzmann equation by relaxation times, with three-phonon and isotope scattering, and wave-like tunnelling between branches, on forces from r²SCAN+rVV10", "program": "The DFT code and phono3py 4.13, with our own scripts for the force constants", "known_error": "In our tests near 300 K, some in PBEsol, crystals that were too anharmonic for this method or had imaginary modes came out at 0.3 to 4 times the measured value."}, "notes": ["The crystal is taken as perfectly ordered, and any mixing of its elements on one kind of site, as in a solid solution, would usually lower the conductivity, and greatly if their masses differ widely.", "An element's sites are numbered in the order in which the structure lists them.", "Wavevectors q are in the reciprocal axes of the conventional cell."], "caution": "Some of these results are doubtful; see the notes after them.", "values": {"conductivity_W_per_m_K": null}, "structure": {"cell": {"a": 10.27, "b": 10.422, "c": 20.815}, "sites": [["Ba", "8f", 0.25, 0.25, 0.25], ["Ba", "8h", 0, 0.1746, 0], ["Ba", "8i", 0, 0, 0.2335], ["Ba", "16n", 0.2157, 0, 0.3905], ["P", "16m", 0, 0.2288, 0.3559], ["O", "8d", 0.25, 0, 0.25], ["O", "8g", 0.1763, 0, 0]], "relaxed_in": "r²SCAN+rVV10", "starting_structure": "a calculated one from the Alexandria database"}, "ground_state": {"method": "r²SCAN+rVV10", "program": "dft", "energy_above_hull_meV_per_atom": 30, "magnetic_order": "none"}, "notes_on_the_results": {"notes": ["The conductivity isn't settled, since the fitted force constants give imaginary phonons, among them a long sound wave of 3i cm⁻¹ at q = (2/7, 0, 0) (in the Brillouin zone of Fmmm), moving the atoms mostly along b, with 89% of its kinetic energy on Ba (46% on Ba4 and 17% on Ba2), which may be the fit's error or a real instability.", "With the imaginary modes simply left out, phono3py gives 0.72 W/(m K) at 300 K, as a mean over directions, with principal values from 0.62 to 0.78. That is by relaxation times and tunnelling, and without four-phonon scattering. It may be far off, and counts as no value. In our test in DFT, five real crystals with modes of up to 110i cm⁻¹ came out at 0.3 to 1.9 times their measured conductivities.", "A separate calculation of its harmonic spectrum, by frozen waves, found no imaginary mode at its own wavevectors.", "The remaining notes are on the crystal's structure and ground state.", "Another structure of this formula, one from Alexandria in space group Ima2, lies 10 meV per atom below the crystal.", "At its size, the gap in r²SCAN+rVV10 is typically 20 to 40% too narrow, by our tests, and can be under half the real one."]}, "run_times": {"this_property": ["Drawing of randomly displaced supercells: 1 s on 4 vCPUs (AMD EPYC).", "r²SCAN+rVV10 single point, 82 runs: from 9 s (54 atoms, 4 k-points) to 43 s (90 atoms, 8 k-points) on 16 vCPUs, summing to 30 min.", "r²SCAN DFPT permittivity and Born charges with their ground state (18 atoms, 45 k-points, further k-points of its own for the field's response): 56 s on 16 vCPUs (AMD EPYC).", "phono3py, harmonic phonons, after a fit of force constants to given forces (18 atoms, 420 q-points): 57 s on 16 vCPUs (AMD EPYC).", "phono3py, phonon Boltzmann transport by relaxation times with three-phonon scattering, after a fit of force constants to given forces (18 atoms, 420 q-points): 3.5 min on 16 vCPUs (AMD EPYC).", "Together these used 9.4 vCPU-hours."]}}